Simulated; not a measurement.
{"formula": "Mg(BC4N4)2·6H2O", "space_group": "P-1", "property": "orbital make-up of the electronic states", "method": {"name": "r²SCAN+rVV10, with Löwdin's projections of the states", "program": "our DFT code", "known_error": "In our tests on 61 crystals, our DFT code and VASP agreed within 0.05 eV on a centre and 1 point on a share nine times in ten, but another choice of orbitals often changes a share by 10 to 60% of itself, and typically moves a centre by 0.1 eV, or by 0.3 for an early metal's d and 0.7 for a metal's p."}, "notes": ["Our DFT code projects the states on free atoms' orbitals, made orthogonal by Löwdin's method, and our own script averages over energy, so counts and shares are approximate.", "A shell's centre is the mean energy of the middle 80% of its filled states, over all its element's atoms, and its marks are the means around their 10% and 90% points. Its count includes its share of the bonds, so a formally empty shell has one too.", "What a shell has below the lowest energy that is counted, as in the 2s bands of N, O and F, is left out, so its count can be short.", "Energies are from the valence-band top, and states are counted down to −12 eV. A shell may have gaps between its marks, so its centre is a mean and needn't be a level. Weight in a distant band can pull a mark far out, and the centre too.", "The shares of the highest filled and the lowest empty state are means over any states that are degenerate with them. Those within 0.3 eV can differ, since a flatter band nearby can outweigh that state.", "The rest of the states lies in shells that aren't named, such as most elements' outer s, or in no orbital, as between the atoms. Most metals' empty p shells aren't projected on, so their neighbours' counts and shares take in part of that weight.", "The remaining notes are on the crystal's structure and ground state.", "In a crystal of molecules, the gap in r²SCAN+rVV10 was typically 35 to 45% narrower than by G₀W₀ in our tests."], "structure": {"cell": {"a": 8.902, "b": 9.528, "c": 11.377, "alpha": 82.89, "beta": 68.75, "gamma": 73.47}, "sites": [["Mg", "2i", 0.2185, 0.3525, 0.1681], ["B", "2i", 0.016, 0.0765, 0.7826], ["B", "2i", 0.487, 0.2826, 0.6083], ["C", "2i", 0.0807, 0.0753, 0.6336], ["C", "2i", 0.0806, 0.1961, 0.8221], ["C", "2i", 0.09, 0.9231, 0.8388], ["C", "2i", 0.1816, 0.8775, 0.1613], ["C", "2i", 0.3428, 0.7172, 0.5021], ["C", "2i", 0.3399, 0.3419, 0.5534], ["C", "2i", 0.4585, 0.3922, 0.7132], ["C", "2i", 0.4881, 0.1221, 0.6646], ["O", "2i", 0.0009, 0.4136, 0.1279], ["O", "2i", 0.1206, 0.1934, 0.2864], ["O", "2i", 0.1185, 0.5058, 0.3121], ["O", "2i", 0.3012, 0.5231, 0.0554], ["O", "2i", 0.3264, 0.2231, 0.0134], ["O", "2i", 0.4325, 0.2813, 0.2093], ["N", "2i", 0.1314, 0.0789, 0.525], ["N", "2i", 0.1307, 0.2822, 0.8483], ["N", "2i", 0.1462, 0.8117, 0.8791], ["N", "2i", 0.2203, 0.7143, 0.5833], ["N", "2i", 0.2336, 0.3898, 0.5133], ["N", "2i", 0.3247, 0.8361, 0.1187], ["N", "2i", 0.4354, 0.4752, 0.7874], ["N", "2i", 0.486, 0.0053, 0.7043], ["H", "2i", -0.0005, 0.2295, 0.3272], ["H", "2i", -0.0012, 0.5406, 0.3524], ["H", "2i", 0.06, 0.4848, 0.8767], ["H", "2i", 0.0676, 0.6484, 0.8752], ["H", "2i", 0.157, 0.1438, 0.3555], ["H", "2i", 0.1594, 0.4699, 0.3822], ["H", "2i", 0.2713, 0.2375, 0.9518], ["H", "2i", 0.3035, 0.6156, 0.0802], ["H", "2i", 0.3505, 0.5197, 0.964], ["H", "2i", 0.4466, 0.1967, 0.9677], ["H", "2i", 0.4762, 0.1819, 0.2375], ["H", "2i", 0.5036, 0.3416, 0.2089]], "relaxed_in": "r²SCAN+rVV10", "starting_structure": "a measured one from the Crystallography Open Database"}, "values": {"filled_shells": {"B 2p": {"electrons_per_atom": 2.3, "centre_eV": -5.36, "lower_mark_eV": -6.1, "upper_mark_eV": -1.9}, "C 2p": {"electrons_per_atom": 2.5, "centre_eV": -2.69, "lower_mark_eV": -8.1, "upper_mark_eV": -1.0}, "O 2p": {"electrons_per_atom": 5.1, "centre_eV": -2.74, "lower_mark_eV": -6.5, "upper_mark_eV": -0.2}, "N 2p": {"electrons_per_atom": 3.5, "centre_eV": -1.74, "lower_mark_eV": -3.5, "upper_mark_eV": -0.9}, "H 1s": {"electrons_per_atom": 0.4, "centre_eV": -5.93, "lower_mark_eV": -6.7, "upper_mark_eV": -3.4}}, "shares_within_0.3_eV_of_the_valence_band_top_percent": {"O 2p": 95, "N 2p": 2, "C 2p": 1, "the rest": 1}, "shares_within_0.3_eV_of_the_conduction_band_bottom_percent": {"C 2p": 42, "N 2p": 38, "B 2p": 4, "H 1s": 2, "O 2p": 1, "the rest": 13}, "shares_of_the_highest_filled_state_percent": {"O 2p": 93, "N 2p": 4, "C 2p": 2, "the rest": 1}, "shares_of_the_lowest_empty_state_percent": {"N 2p": 40, "C 2p": 37, "B 2p": 4, "H 1s": 2, "O 2p": 1, "the rest": 16}}, "ground_state": {"method": "r²SCAN+rVV10", "program": "our DFT code", "energy_above_hull_meV_per_atom": 357, "magnetic_order": "none"}, "run_times": {"this_property": ["Our DFT code, r²SCAN+rVV10 single point with density of states (74 atoms, 3×3×3 k-mesh, 252-point k-mesh for the density of states): 4.8 min on 16 vCPUs (Intel Xeon)."]}}